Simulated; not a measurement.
{"material": "Ni(111) on KBr(001) (rock salt structure)", "family": "metal films on oxides and halides", "design": {"metal": "Ni(111)", "substrate": "KBr(001)"}, "interface": "Ni(111) on KBr(001) (rock salt structure)", "metal_structure": "fcc", "model": "A clean film on a clean face, at 0 K. It is strained to a common cell with at least six of its atoms to a layer, and never to a smaller one or a multiple of that, even where the two lattices match, so it usually meets the face at many different sites. The work of adhesion is the work to part them, or twice the metal's surface energy if that is less. The contact angle follows from it by the Young–Dupré equation.", "method": "r²SCAN+rVV10 with PAW at 450 eV, in the DFT code. The learned potential PET-MAD searched for the face's reconstruction and the film's placing, and DFT relaxed the lowest that it found, with the ceramic's lower half held and the film's outer layers rigid. There is no dipole correction. Each material's crystal and surface energy, and an insulator's band edges, were calculated once beforehand, and aren't among this design's timed runs.", "check_against_measurements": {"summary": "The work of adhesion was compared with published wetting, mostly read at second hand (Harding 1970, Ogino 1973, Li 1992, Gladkikh 2015, and others). Nearly all is of liquid drops, whose works were divided by 0.78, the median ratio of the liquids' measured tensions to the calculated surface energies. On 46 pairs, changes were 0.73 J/m² off, against 0.84 for predicting none, but changes of substrate alone were no better than predicting none, and Fe, Co and Ni on silica came out about 1 J/m² too low. So the least change is supported only for a change of metal. A single contact angle, fitted to all pairs, does better, at 0.60. Pairs that reacted in the laboratory were left out, though some are allowed here, such as Ti on MgO. The angle was not scored, and the height and the barrier are unchecked. Three pairs that were found later, on Y₂O₃ and BaTiO₃, were missed by 0.4 to 0.6 J/m², and leave those figures nearly as they are. Only 16 of the listed crystals were compared, so the rest are unchecked, as are films of Sb, Bi and compounds.", "properties": {"work of adhesion": {"bar": "missed, with an error in a change of 0.73 J/m² where at most 0.45 was allowed, and 73% of signs right where 80% were needed", "least_change_taken_as_resolved": "0.8 J/m²"}}, "failed": {"a work of adhesion's change between two substrates": "an error in a change of 0.68 J/m², against a bar of 0.45 and 0.60 for predicting no change"}}, "warnings": ["The pair was screened for reactions by a potential with no spin, which can miss this metal's."], "work_of_adhesion_J_per_m2": 0.49, "work_to_part_J_per_m2": 0.49, "work_to_part_before_sides_relax_J_per_m2": 0.56, "work_to_part_by_PET_MAD_J_per_m2": 0.29, "given_back_as_sides_relax_J_per_m2": {"film": 0.06, "ceramic": 0.01}, "contact_angle_degrees": 143, "metal_surface_energy_J_per_m2": 2.47, "ceramic_surface_energy_mean_of_both_faces_J_per_m2": 0.19, "first_layer_above_highest_ceramic_atom_angstrom": 2.79, "first_layer_to_nearest_ceramic_atom": {"Ni–Br": {"least_angstrom": 2.62, "mean_angstrom": 3.39, "film_atoms": 21, "film_atoms_near_the_least": 5, "near_means_within_angstrom": 0.35}, "Ni–K": {"least_angstrom": 3.21, "mean_angstrom": 3.51, "film_atoms": 21, "film_atoms_near_the_least": 14, "near_means_within_angstrom": 0.35}}, "in_the_top_angstrom_of_a_cell_of_the_bare_face": "1 Br and 1 K", "area_angstrom2": 106.8, "film_principal_strains": [0.008, -0.0301], "angle_as_laid_between_film_shortest_in_plane_bond_and_face_shortest_repeat_degrees": 5.2, "k_mesh": [4, 2, 1], "electron_barrier_with_HSE06_edges_eV": 2.13, "ceramic_HSE06_gap_on_its_mesh_eV": 5.69, "barrier_range_over_the_middle_atoms_eV": 0.13, "barrier_definition": "The bulk's HSE06 conduction edge, lined up on the electrostatic potential at the slab's middle atoms, less the slab's r²SCAN+rVV10 Fermi level. The range is the span of those atoms' line-ups. That span is between single sites of a thin, relaxed slab, and isn't the mean's error. In 173 test designs the innermost atoms alone moved the mean by at most about 0.25 eV.", "bulk_HSE06_and_r2SCAN_edges_seconds_on_16_CPUs": 6, "crystals": ["KBr is indexed in Fm-3m, with a = 6.537 Å, as DFT relaxed it. It started from the Crystallography Open Database's entry 9008650, which PET-MAD relaxed first."], "structure_relaxed_by_PET_MAD": {"cell_angstrom": [[4.622, 4.622, 0.0], [-13.866, 9.244, 0.0], [0.0, 0.0, 26.481]], "elements": ["Br", "Br", "Br", "Br", "Br", "K", "K", "K", "K", "K", "Br", "Br", "Br", "Br", "Br", "K", "K", "K", "K", "K", "Br", "Br", "Br", "Br", "Br", "K", "K", "K", "K", "K", "Ni", "Ni", "Ni", "Ni", "Ni", "Ni", "Ni", "Ni", "Ni", "Ni", "Ni", "Ni", "Ni", "Ni", "Ni", "Ni", "Ni", "Ni", "Ni", "Ni", "Ni", "Ni", "Ni", "Ni", "Ni", "Ni", "Ni", "Ni", "Ni", "Ni", "Ni", "Ni", "Ni", "Ni", "Ni", "Ni", "Ni", "Ni", "Ni", "Ni", "Ni", "Ni", "Ni", "Ni", "Ni", "Ni", "Ni", "Ni", "Ni", "Ni", "Ni", "Ni", "Ni", "Ni", "Ni", "Ni", "Ni", "Ni", "Ni", "Ni", "Ni", "Ni", "Ni", "Ni", "Ni", "Ni", "Ni", "Ni", "Ni", "Ni", "Ni", "Ni", "Ni", "Ni", "Ni", "Ni", "Ni", "Ni", "Ni", "Ni", "Ni", "Ni", "Ni", "Ni"], "positions_angstrom": [[-6.933, 11.551, 5.5], [-2.311, 6.929, 5.5], [-6.933, 6.929, 5.5], [-11.555, 11.551, 5.5], [-2.311, 2.307, 5.5], [-9.242, 9.239, 5.517], [-4.62, 4.617, 5.517], [-4.62, 9.239, 5.517], [-9.242, 13.861, 5.517], [0.002, 4.617, 5.517], [-9.244, 9.244, 8.8], [-4.622, 4.622, 8.8], [-4.622, 9.244, 8.8], [0.0, 0.0, 8.8], [0.0, 4.622, 8.8], [-6.933, 11.555, 8.8], [-2.311, 6.933, 8.8], [-6.933, 6.933, 8.8], [2.311, 2.311, 8.8], [-2.311, 2.311, 8.8], [-6.814, 11.726, 12.228], [-2.425, 6.804, 12.237], [-7.074, 6.76, 12.237], [2.444, 2.485, 12.237], [-2.304, 2.329, 12.233], [-9.129, 9.361, 12.074], [-4.72, 4.513, 12.076], [-4.755, 9.124, 12.074], [-13.748, 9.386, 12.072], [0.002, 4.634, 12.082], [-9.092, 16.455, 15.022], [-5.562, 18.884, 15.049], [-6.676, 16.668, 14.817], [-10.397, 18.452, 15.048], [-11.508, 16.244, 14.806], [-7.988, 18.661, 15.045], [-12.823, 18.23, 15.047], [-9.302, 20.644, 15.023], [-14.135, 20.209, 15.028], [-15.232, 18.018, 15.039], [-11.719, 20.44, 14.811], [-15.456, 22.199, 15.021], [-16.556, 20.004, 14.85], [-13.043, 22.418, 15.048], [-17.892, 21.971, 15.04], [-14.36, 24.382, 15.044], [-19.213, 23.939, 15.049], [-20.322, 21.726, 14.875], [-16.798, 24.153, 15.009], [-21.642, 23.713, 15.038], [-18.123, 26.137, 15.024], [-7.959, 17.256, 16.975], [-9.065, 15.056, 17.012], [-5.566, 17.467, 16.964], [-9.281, 19.24, 17.013], [-10.403, 17.031, 16.966], [-6.863, 19.482, 16.978], [-11.701, 19.047, 16.976], [-12.796, 16.819, 16.975], [-13.012, 21.003, 16.978], [-14.121, 18.801, 17.01], [-10.617, 21.218, 16.969], [-14.347, 22.98, 17.007], [-15.451, 20.779, 16.977], [-11.919, 23.229, 16.976], [-16.768, 22.77, 17.0], [-17.855, 20.56, 16.985], [-18.089, 24.741, 17.008], [-19.211, 22.527, 16.973], [-15.668, 24.973, 16.985], [-20.514, 24.538, 16.981], [-21.61, 22.318, 16.98], [-6.832, 18.064, 18.98], [-7.932, 15.863, 18.98], [-9.033, 13.662, 18.98], [-8.152, 20.045, 18.98], [-9.253, 17.844, 18.98], [-10.353, 15.643, 18.98], [-10.573, 19.824, 18.98], [-11.674, 17.624, 18.98], [-11.894, 21.805, 18.98], [-12.994, 19.604, 18.98], [-14.095, 17.403, 18.98], [-13.215, 23.786, 18.98], [-14.315, 21.585, 18.98], [-15.416, 19.384, 18.98], [-15.636, 23.566, 18.98], [-16.736, 21.365, 18.98], [-16.956, 25.547, 18.98], [-18.057, 23.346, 18.98], [-19.157, 21.145, 18.98], [-19.377, 25.327, 18.98], [-20.478, 23.126, 18.98], [-9.18, 16.45, 20.981], [-5.658, 18.871, 20.981], [-6.758, 16.67, 20.981], [-10.5, 18.431, 20.981], [-11.6, 16.23, 20.981], [-8.079, 18.651, 20.981], [-12.921, 18.21, 20.981], [-9.4, 20.632, 20.981], [-14.242, 20.191, 20.981], [-15.342, 17.99, 20.981], [-11.821, 20.412, 20.981], [-15.562, 22.172, 20.981], [-16.663, 19.971, 20.981], [-13.141, 22.392, 20.981], [-17.983, 21.952, 20.981], [-14.462, 24.373, 20.981], [-19.304, 23.933, 20.981], [-20.404, 21.732, 20.981], [-16.883, 24.153, 20.981], [-21.725, 23.713, 20.981], [-18.204, 26.134, 20.981]]}, "structure_relaxed_by_DFT": {"cell_angstrom": [[4.622, 4.622, 0.0], [-13.866, 9.244, 0.0], [0.0, 0.0, 26.481]], "elements": ["Br", "Br", "Br", "Br", "Br", "K", "K", "K", "K", "K", "Br", "Br", "Br", "Br", "Br", "K", "K", "K", "K", "K", "Br", "Br", "Br", "Br", "Br", "K", "K", "K", "K", "K", "Ni", "Ni", "Ni", "Ni", "Ni", "Ni", "Ni", "Ni", "Ni", "Ni", "Ni", "Ni", "Ni", "Ni", "Ni", "Ni", "Ni", "Ni", "Ni", "Ni", "Ni", "Ni", "Ni", "Ni", "Ni", "Ni", "Ni", "Ni", "Ni", "Ni", "Ni", "Ni", "Ni", "Ni", "Ni", "Ni", "Ni", "Ni", "Ni", "Ni", "Ni", "Ni", "Ni", "Ni", "Ni", "Ni", "Ni", "Ni", "Ni", "Ni", "Ni", "Ni", "Ni", "Ni", "Ni", "Ni", "Ni", "Ni", "Ni", "Ni", "Ni", "Ni", "Ni", "Ni", "Ni", "Ni", "Ni", "Ni", "Ni", "Ni", "Ni", "Ni", "Ni", "Ni", "Ni", "Ni", "Ni", "Ni", "Ni", "Ni", "Ni", "Ni", "Ni", "Ni"], "positions_angstrom": [[-6.933, 11.551, 5.5], [-2.311, 6.929, 5.5], [-6.933, 6.929, 5.5], [-11.555, 11.551, 5.5], [-2.311, 2.307, 5.5], [-9.242, 9.239, 5.517], [-4.62, 4.617, 5.517], [-4.62, 9.239, 5.517], [-9.242, 13.861, 5.517], [0.002, 4.617, 5.517], [-9.244, 9.244, 8.8], [-4.622, 4.622, 8.8], [-4.622, 9.244, 8.8], [0.0, 0.0, 8.8], [0.0, 4.622, 8.8], [-6.933, 11.555, 8.8], [-2.311, 6.933, 8.8], [-6.933, 6.933, 8.8], [2.311, 2.311, 8.8], [-2.311, 2.311, 8.8], [-6.855, 11.67, 12.095], [-2.406, 6.824, 12.199], [-7.026, 6.812, 12.158], [2.419, 2.463, 12.203], [-2.302, 2.327, 12.195], [-9.165, 9.324, 12.025], [-4.707, 4.536, 12.036], [-4.716, 9.176, 12.024], [-13.76, 9.355, 12.032], [0.003, 4.636, 12.042], [-9.105, 16.455, 15.02], [-5.574, 18.882, 15.045], [-6.688, 16.67, 14.828], [-10.411, 18.45, 15.045], [-11.523, 16.243, 14.817], [-8.001, 18.662, 15.044], [-12.839, 18.229, 15.046], [-9.316, 20.642, 15.021], [-14.153, 20.206, 15.027], [-15.25, 18.014, 15.038], [-11.735, 20.437, 14.823], [-15.475, 22.194, 15.018], [-16.576, 19.997, 14.886], [-13.059, 22.414, 15.043], [-17.905, 21.969, 15.034], [-14.377, 24.383, 15.037], [-19.221, 23.94, 15.045], [-20.331, 21.734, 14.925], [-16.806, 24.16, 15.007], [-21.653, 23.716, 15.036], [-18.13, 26.138, 15.022], [-7.96, 17.258, 16.977], [-9.066, 15.059, 17.015], [-5.564, 17.47, 16.969], [-9.283, 19.242, 17.014], [-10.402, 17.033, 16.972], [-6.864, 19.479, 16.982], [-11.702, 19.042, 16.979], [-12.798, 16.818, 16.978], [-13.015, 21.001, 16.981], [-14.123, 18.802, 17.012], [-10.616, 21.217, 16.976], [-14.347, 22.981, 17.006], [-15.451, 20.78, 16.988], [-11.921, 23.221, 16.982], [-16.767, 22.769, 17.001], [-17.86, 20.56, 16.99], [-18.089, 24.744, 17.01], [-19.203, 22.535, 16.984], [-15.669, 24.971, 16.995], [-20.514, 24.538, 16.986], [-21.61, 22.322, 16.988], [-6.824, 18.064, 18.991], [-7.925, 15.863, 18.991], [-9.025, 13.662, 18.991], [-8.145, 20.045, 18.991], [-9.246, 17.844, 18.991], [-10.346, 15.643, 18.991], [-10.566, 19.825, 18.991], [-11.667, 17.624, 18.991], [-11.887, 21.806, 18.991], [-12.987, 19.605, 18.991], [-14.088, 17.404, 18.991], [-13.207, 23.787, 18.991], [-14.308, 21.586, 18.991], [-15.408, 19.385, 18.991], [-15.628, 23.567, 18.991], [-16.729, 21.366, 18.991], [-16.949, 25.548, 18.991], [-18.05, 23.347, 18.991], [-19.15, 21.146, 18.991], [-19.37, 25.328, 18.991], [-20.471, 23.126, 18.991], [-9.172, 16.45, 20.992], [-5.651, 18.871, 20.992], [-6.751, 16.67, 20.992], [-10.493, 18.431, 20.992], [-11.593, 16.23, 20.992], [-8.072, 18.651, 20.992], [-12.914, 18.211, 20.992], [-9.392, 20.632, 20.992], [-14.234, 20.192, 20.992], [-15.335, 17.991, 20.992], [-11.813, 20.412, 20.992], [-15.555, 22.173, 20.992], [-16.656, 19.972, 20.992], [-13.134, 22.393, 20.992], [-17.976, 21.953, 20.992], [-14.454, 24.374, 20.992], [-19.297, 23.934, 20.992], [-20.397, 21.733, 20.992], [-16.876, 24.154, 20.992], [-21.718, 23.714, 20.992], [-18.196, 26.135, 20.992]]}, "notes_on_the_results": {"warnings": ["The ceramic itself would cleave for less than the work of adhesion, at 0.37 J/m²."]}, "run_times": ["search of a film's placings with PET-MAD (114 atoms): 95 s on 16 vCPUs (AMD EPYC).", "r²SCAN+rVV10 relaxation of a slab (114 atoms): 607 s on 60 vCPUs (Intel Xeon).", "r²SCAN+rVV10 relaxation of a slab, 4 runs (30 to 84 atoms): 21 to 626 s each on 16 vCPUs (AMD EPYC).", "r²SCAN+rVV10 levels of a slab (114 atoms): 283 s on 60 vCPUs (Intel Xeon)."]}